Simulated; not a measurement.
{"formula": "TaNbCrFe", "space_group": "P4mm", "property": "relaxed structure and formation energy", "method": {"name": "r²SCAN", "program": "dft", "known_error": "On magnetic metals in our tests, it missed measured formation enthalpies by 0.08 eV per atom and volumes by 2% on average. Its competing phases and elements may have used any of our builds. Put on one zero, their energies agreed within 0.13 meV per atom in nine of ten, but about one magnetic run in fifty ended in another state."}, "notes": ["A learned potential took the relaxation's first steps, and DFT finished it. No distortion of lower symmetry was looked for, except any that an order of spins or orbitals brings, so the crystal may be unstable against one.", "The values with spin–orbit coupling rest on a further run, with no atom moved and the spins started along c. All the others leave it out.", "The hull is built from a list of measured and predicted phases of these elements, in the same method. Most of those were relaxed by a learned potential and then loosely by DFT, which in a few left the potential's cell as it was.", "In our tests the cohesive energies of 22 transition metals missed by 0.4 eV per atom on average, and a compound carries its elements' errors in proportion.", "The states at the Fermi level are averaged over about 0.1 eV.", "Our list of phases has no other structure of this formula, so none was compared.", "r²SCAN puts the magnetic metals Cr, Fe and Co too low in energy beside many of their compounds, so one that has been made can seem unstable, most of all where that element is among its competing phases. In our tests, the formation energies of CoSb, Co₂P, Zr₂Co, HfCo₂, FeGe, FeSi and Cr₃Si lay about 0.1 to 0.2 eV per atom above measured ones, but those of Pt's alloys with Cr or Fe (CrPt₃, FePt, FePt₃ and Fe₃Pt) lay about as far below.", "r²SCAN can give a metal moments that are too large, or that the real one lacks, and can choose the wrong order."], "values": {"formation_energy_eV_per_atom": 0.049, "energy_above_hull_meV_per_atom": 95, "cohesive_energy_eV_per_atom": 5.59, "band_gap_eV": 0.0, "states_at_fermi_level_per_eV_per_atom": 0.67, "unenhanced_sommerfeld_coefficient_mJ_per_K2_per_mol_of_atoms": 1.57, "density_g_per_cm3": 10.88, "volume_Å3_per_atom": 14.57, "magnetic_order": "ferromagnetic", "kind_of_order_is_decided_in_this_method": true, "net_moment_μB_per_formula_unit": 1.06, "formation_energy_with_spin_orbit_eV_per_atom": 0.042, "band_gap_with_spin_orbit_eV": 0.0, "states_at_fermi_level_with_spin_orbit_per_eV_per_atom": 0.66, "dimensions_of_bonding": 3, "is_polar": true, "nearest_neighbours_Å": {"Nb–Cr": 2.66, "Ta–Fe": 2.66}, "neighbours": {"Ta": "4 Fe at 2.66 Å, 4 Cr at 2.66 Å, 2 Nb at 3.04 and 3.06 Å and 4 Ta at 3.09 Å", "Nb": "4 Cr at 2.66 Å, 4 Fe at 2.67 Å, 2 Ta at 3.04 and 3.06 Å and 4 Nb at 3.09 Å", "Cr": "4 Nb at 2.66 Å, 4 Ta at 2.66 Å, 2 Fe at 3.04 and 3.06 Å and 4 Cr at 3.09 Å", "Fe": "4 Ta at 2.66 Å, 4 Nb at 2.67 Å, 2 Cr at 3.04 and 3.06 Å and 4 Fe at 3.09 Å"}, "lowest_mixture_of_other_formulas": [{"formula": "Ta7Fe6", "space_group": "R-3m", "share_of_atoms": 0.25, "formation_energy_eV_per_atom": -0.089, "structure_is_from": "the Materials Project"}, {"formula": "Ta6Fe7", "space_group": "R-3m", "share_of_atoms": 0.25, "formation_energy_eV_per_atom": -0.094, "structure_is_from": "the Materials Project"}, {"formula": "Cr", "share_of_atoms": 0.25}, {"formula": "Nb", "share_of_atoms": 0.25}], "energy_above_that_mixture_meV_per_atom": 95}, "structure": {"cell": {"a": 3.089, "c": 6.104}, "sites": [["Ta", "1a", 0, 0, 0], ["Nb", "1a", 0, 0, 0.4988], ["Cr", "1b", 0.5, 0.5, 0.2495], ["Fe", "1b", 0.5, 0.5, 0.7508]], "relaxed_in": "r²SCAN", "before_relaxation": {"source": "a calculated one from the Alexandria database", "space_group": "P4mm", "cell": {"a": 3.085, "c": 6.136}, "sites": [["Ta", "1a", 0, 0, 0], ["Nb", "1a", 0, 0, 0.4983], ["Cr", "1b", 0.5, 0.5, 0.2495], ["Fe", "1b", 0.5, 0.5, 0.7518]]}}, "notes_on_the_results": {"notes": ["The formation energy is relative to bcc Ta, bcc Nb, antiferromagnetic bcc Cr and ferromagnetic bcc Fe."]}, "run_times": {"relaxation_and_ground_state": ["The learned potential PET-OMat, first guess at the structure, which DFT may not use (4 atoms): 6 s on 4 vCPUs (Intel Xeon).", "r²SCAN single point, 6 runs (spin-polarised): from 9 s (4 atoms, 144 k-points) to 45 s (4 atoms, 512 k-points, light settings) on 4 vCPUs, summing to 2.8 min.", "r²SCAN relaxation, 4 runs (4 atoms, spin-polarised): from 19 s (648 k-points, 5 steps) to 30 s (512 k-points, 7 steps) on 4 vCPUs, summing to 96 s.", "r²SCAN relaxation, 8 runs (spin-polarised): from 12 s (8 atoms, 324 k-points, 6 steps) to 30 s (8 atoms, 1,800 k-points, 3 steps) on 16 vCPUs (AMD EPYC), summing to 2.8 min.", "r²SCAN single point, 15 runs (light settings): from 6 s (4 atoms, 512 k-points) to 46 s (8 atoms, 256 k-points, spin-polarised) on 4 vCPUs, summing to 5.5 min.", "r²SCAN single point (8 atoms, 1,800 k-points, spin-polarised): 20 s on 16 vCPUs (AMD EPYC).", "r²SCAN single point with band energies (4 atoms, 3,600 k-points, bands at 325 k-points, spin-polarised): 14 s on 16 vCPUs (AMD EPYC).", "r²SCAN single point with density of states (4 atoms, 2,744 k-points, spin-polarised): 14 s on 16 vCPUs (AMD EPYC).", "r²SCAN+SOC single point with density of states (4 atoms, 2,744 k-points): 31 s on 16 vCPUs (AMD EPYC).", "Together these used 1.8 vCPU-hours."]}}